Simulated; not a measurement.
{"formula": "Ba2Zr3O8", "space_group": "C2/m", "property": "dielectric response", "method": {"name": "r²SCAN perturbation theory, at 0 K", "program": "dft", "known_error": "In our tests against measurements, in r²SCAN, electronic permittivities under 5, in transition metals' compounds, were typically 10% off (4 crystals), and static ones under 20 were 4% off (85, mostly measured at room temperature)."}, "notes": ["The indices and the reflectance, at normal incidence, hold well below the gap and above the vibrations, and the polarisability is by Clausius and Mossotti's relation. A single permittivity is a mean over directions, and the single index and the reflectance follow from the mean electronic permittivity. The principal indices are listed lowest first, and the birefringence is their spread.", "Tensors have x along a and y in the plane of a and b, and a Born tensor is that of the atom at its site's listed position, with a row for each direction of the field. An element's sites are numbered in the structure's order.", "The listed frequencies are harmonic, at Γ and transverse, with each degenerate set given once. Stability away from Γ wasn't calculated.", "The remaining notes are on the crystal's structure and ground state.", "The gap in r²SCAN is typically 20 to 30% too narrow, by our tests."], "structure": {"cell": {"a": 12.541, "b": 6.629, "c": 5.563, "beta": 110.55}, "sites": [["Ba", "4i", 0.2814, 0, 0.8352], ["Zr", "2a", 0, 0, 0], ["Zr", "4h", 0, 0.2618, 0.5], ["O", "4i", 0.0912, 0, 0.4027], ["O", "4i", 0.3992, 0, 0.5273], ["O", "8j", 0.0957, 0.2146, 0.8858]], "relaxed_in": "r²SCAN", "starting_structure": "a guess, made by putting other elements into a known structure and scaling its cell"}, "values": {"static_permittivity": 17.4, "electronic_permittivity": 3.74, "ionic_permittivity": 13.7, "refractive_index": 1.93, "principal_refractive_indices": [1.842, 1.967, 1.989], "birefringence": 0.146, "reflectance_below_the_gap": 0.101, "electronic_polarisability_Å3_per_formula_unit": 24.7, "static_permittivity_tensor": [[13.2, 0, -2.7], [0, 22.3, 0], [-2.7, 0, 16.8]], "electronic_permittivity_tensor": [[3.41, 0, -0.09], [0, 3.95, 0], [-0.09, 0, 3.85]], "born_charges_e": [{"site": "Ba", "mean": 2.79, "tensor": [[3.34, 0, 0.36], [0, 2.43, 0], [0.46, 0, 2.61]]}, {"site": "Zr1", "mean": 5.03, "tensor": [[4.36, 0, -1.71], [0, 4.79, 0], [-2.16, 0, 5.95]]}, {"site": "Zr2", "mean": 4.71, "tensor": [[2.96, 0, -0.08], [0, 6.13, 0], [-0.01, 0, 5.05]]}, {"site": "O1", "mean": -2.54, "tensor": [[-1.85, 0, 0.04], [0, -2.72, 0], [0.08, 0, -3.07]]}, {"site": "O2", "mean": -2.41, "tensor": [[-2.33, 0, 0.45], [0, -3.51, 0], [0.47, 0, -1.39]]}, {"site": "O3", "mean": -2.54, "tensor": [[-2.15, -0.64, 0.04], [-0.7, -2.37, 0.37], [0.04, 0.36, -3.09]]}], "infrared_active_frequencies_cm-1": [106, 113, 126, 139, 172, 252, 252, 278, 282, 297, 344, 418, 428, 441, 459, 494, 541, 614], "permittivity_that_each_adds": [0.0, 0.26, 0.03, 1.92, 2.83, 0.06, 2.97, 0.3, 2.78, 0.72, 0.02, 0.4, 0.53, 0.39, 0.04, 0.33, 0.1, 0.01], "other_optical_frequencies_cm-1": [94, 105, 110, 138, 181, 219, 232, 312, 329, 342, 390, 400, 426, 474, 494, 527, 625, 649], "highest_polar_longitudinal_frequency_cm-1": 649}, "ground_state": {"method": "r²SCAN", "program": "dft", "energy_above_hull_meV_per_atom": 91, "magnetic_order": "none"}, "notes_on_the_results": {"notes": ["Of the 13.7 that the ions add to the mean permittivity, 2.97 comes from the vibration at 252 cm⁻¹ (kinetic energy 61% O and 39% Zr), 2.83 from that at 172 cm⁻¹ (62% Zr and 31% O) and 2.78 from that at 282 cm⁻¹ (62% O and 38% Zr). The lowest vibration that adds 0.1 or more is at 113 cm⁻¹ (53% Ba, 36% Zr and 11% O), and adds 0.26. The polar vibrations' mean frequency, weighted by what each adds and taken over inverse squares, is 207 cm⁻¹.", "The lowest optical vibration's kinetic energy is 65% Ba and 32% Zr, and the highest one's 99% O.", "The structure's symmetry forbids piezoelectricity."]}, "run_times": {"this_property": ["r²SCAN DFPT Γ-point phonons, permittivity and Born charges with their ground state (13 atoms, 48 k-points, further k-points of its own for the field's response): 22 s on 16 vCPUs (AMD EPYC)."]}}